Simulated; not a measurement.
{"formula": "K3TbDy2O6", "space_group": "C2/m", "property": "refractive index and optical absorption", "method": {"name": "r²SCAN by independent particles, moved to HSE06's gap, without excitons, local fields, phonons or spin–orbit coupling", "program": "our DFT code", "known_error": "We have no test with 4f electrons held in the core, and in our tests on 54 other crystals with direct gaps over 1.2 eV, it missed the refractive index measured below the gap by 3% on average."}, "notes": ["The 4f electrons of Tb and Dy are held in the core, so every transition from or to them is missing, and the real crystal can absorb light below these onsets.", "Coordinates of k are in the reciprocal axes of the conventional cell.", "The remaining notes are on the crystal's structure and ground state.", "Tb and Dy are calculated as trivalent, with their 4f electrons held in the core, so those moments and levels are left out. Their PAW files are pslibrary's, regenerated with an added f projector that was set by agreement with VASP.", "Tb's filled 4f level can really lie above the anions' bands, and narrow the gap greatly.", "The gap in r²SCAN is usually too narrow, unless a real 4f level lies inside it."], "values": {"refractive_index_at_long_wavelengths": 1.81, "electronic_permittivity": 3.27, "refractive_index_at_589_nm": 1.84, "refractive_index_at_589_nm_by_polarisation": {"perpendicular to the ab plane": 1.78, "along a": 1.86, "along b": 1.86}, "birefringence_at_long_wavelengths": 0.074, "birefringence_at_589_nm": 0.079, "abbe_number": 42, "onset_of_direct_absorption_at_1_per_μm_eV": 5.71, "onset_above_band_gap_eV": 0.21, "onset_of_direct_absorption_at_10_per_μm_eV": 5.84, "direct_absorption_at_589_nm_per_μm": 0, "efficiency_of_an_ideal_solar_cell_0.5_μm_thick_by_direct_absorption_percent": 0.0}, "structure": {"cell": {"a": 5.994, "b": 10.383, "c": 6.511, "beta": 107.87}, "sites": [["K", "2a", 0, 0, 0], ["K", "4g", 0, 0.3331, 0], ["Tb", "2d", 0, 0.5, 0.5], ["Dy", "4h", 0, 0.1667, 0.5], ["O", "4i", 0.2272, 0, 0.6866], ["O", "8j", 0.2297, 0.3325, 0.6866]], "relaxed_in": "r²SCAN", "starting_structure": "a calculated one from the Alexandria database"}, "ground_state": {"method": "r²SCAN", "program": "our DFT code", "energy_above_hull_meV_per_atom": 0, "magnetic_order_without_4f_moments": "none"}, "notes_on_the_results": {"notes": ["Every transition is moved up by 1.05 eV, which makes the least direct gap 5.64 eV, as in HSE06. The band gap in HSE06 is 5.51 eV, and without phonons nothing is absorbed between the two.", "The transition across r²SCAN's least direct gap, at the zone-boundary point k = (0.5, 0.5, −0.5), is forbidden or nearly so: its Kane energy 2|p|²/m is under 0.01 eV. The first transition at that point whose mean Kane energy is 1 eV or more lies 0.11 eV higher.", "Up to 13 eV, the mean ε₂, smoothed by 0.1 eV, has 5 peaks, of which the lowest in energy and the most prominent are 2.9 at 7.0 eV, 2.9 at 8.3 eV, 4.1 at 10.1 eV and 4.1 at 11.7 eV.", "The onsets share the error of HSE06's gap. In our tests on crystals other than halides to which it gave 4 to 6 eV, HSE06 missed 14 measured band gaps by 0.4 eV on average, nearly always too narrow, and 28 edges of absorption by as much, either way."]}, "run_times": {"this_property": ["Our DFT code, HSE06 single point with band energies (12 atoms, 30 k-points, bands at 6 k-points): 89 s on 16 vCPUs (Intel Xeon).", "Our DFT code, r²SCAN single point with independent-particle optics (12 atoms, 100 k-points, 103 bands, k·p interpolation between the k-points): 70 s on 4 vCPUs (Intel Xeon).", "Our DFT code, r²SCAN single point with independent-particle optics (12 atoms, 100 k-points, 1 k-point for the optics, 40 empty bands): 25 s on 4 vCPUs (Intel Xeon).", "Together these used 30 vCPU-minutes."]}}